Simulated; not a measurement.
{"series": "Core levels of the products of the adsorption of oxidants on Si₀.₅Ge₀.₅(100), with OH on each dimer's Si and H on its Ge, on alternate sides of the row", "what_changes": "the oxidant", "about": "These values are gathered from the members' own records, and the series may have further members that aren't given here. A pair of members is compared in the methods that have both. The methods disagree on it if two put it in opposite orders, each by more than any stated margin, and it's otherwise too close to tell if one is within that margin. Signs are counted likewise. A percentage is null where the mean size is within the margin. Agreement between methods doesn't show that they're right.", "quantities": [{"quantity": "O 1s binding energy from the clean face's vacuum level, in eV", "methods_and_checks": ["Plane-wave PAW DFT in VASP 6.6.1, as the difference of total energies with and without a core hole, corrected on a surface for the hole's periodic images. Each functional takes the same structure, which r²SCAN+rVV10 in our DFT code relaxed, mostly from a learned potential's proposal. Each element's binding energies are tied to one measured line, so the functionals' agreement on their size shows little, and it's their changes between members that test them. The runs have a frozen core, and on our test molecules r²SCAN's 2p shifts of Al, Si, P and S were on average 6 to 7% larger than all-electron PySCF's, by up to 0.6 eV, and some metals' were off by as large a share or more. A small shift whose initial- and final-state parts nearly cancel can be off by a larger one. A member with unlike atoms of an element gives the sort that its note names. Unless the quantity names an element, that atom can be of another element from one member to the next, as the one that binds comes first. Outside metals each face has its own zero, its vacuum level, so a change of binding energy between faces includes that of their potentials, and spectra wouldn't show it as it stands. Members can differ in their site and coverage, and their own records have the known errors."], "members": [{"member": "H2O2", "note": "1s of O, bonded to 2 Si of the surface", "r²SCAN": 535.85, "HSE06": 535.78, "PBEsol": 535.88}, {"member": "O2", "note": "1s of O in O2, bonded to O, and to Si of the surface; its own record has a doubt. Its energy was slow to settle, probably as electrons drifted into a level that the hole pulls down, so every functional's value may include some or all of that transfer.", "r²SCAN": 536.04, "HSE06": 536.26, "PBEsol": 536.04}, {"member": "O3", "note": "1s of O, bonded to 2 Si of the surface", "r²SCAN": 535.48, "HSE06": 535.41, "PBEsol": 535.5}, {"member": "N2O", "note": "1s of O, bonded to 2 Si of the surface", "r²SCAN": 535.65, "HSE06": 535.57, "PBEsol": 535.67}, {"member": "CO2", "note": "1s of O in CO2, bonded to C, and to Si of the surface", "r²SCAN": 536.63, "HSE06": 536.6, "PBEsol": 536.65}], "agreement": {"margin": 0.1, "all methods": {"on_each_member's_sign": {"agree": 5, "disagree": 0}, "on_each_pair's_order": {"agree": 10, "disagree": 0}}, "HSE06 against r²SCAN": {"on_each_member's_sign": {"agree": 5, "disagree": 0}, "on_each_pair's_order": {"agree": 10, "disagree": 0}, "mean_difference": -0.006, "mean_absolute_difference_as_percent_of_the_mean_size": 0.0, "mean_absolute_difference_in_changes_between_members_as_percent_of_their_mean_size": 23.8}, "PBEsol against r²SCAN": {"on_each_member's_sign": {"agree": 5, "disagree": 0}, "on_each_pair's_order": {"agree": 10, "disagree": 0}, "mean_difference": 0.018, "mean_absolute_difference_as_percent_of_the_mean_size": 0.0, "mean_absolute_difference_in_changes_between_members_as_percent_of_their_mean_size": 2.2}}}, {"quantity": "shift of the named atom's line from the free molecule's, in eV", "methods_and_checks": ["Plane-wave PAW DFT in VASP 6.6.1, as the difference of total energies with and without a core hole, corrected on a surface for the hole's periodic images. Each functional takes the same structure, which r²SCAN+rVV10 in our DFT code relaxed, mostly from a learned potential's proposal. Each element's binding energies are tied to one measured line, so the functionals' agreement on their size shows little, and it's their changes between members that test them. The runs have a frozen core, and on our test molecules r²SCAN's 2p shifts of Al, Si, P and S were on average 6 to 7% larger than all-electron PySCF's, by up to 0.6 eV, and some metals' were off by as large a share or more. A small shift whose initial- and final-state parts nearly cancel can be off by a larger one. A member with unlike atoms of an element gives the sort that its note names. Unless the quantity names an element, that atom can be of another element from one member to the next, as the one that binds comes first. Outside metals each face has its own zero, its vacuum level, so a change of binding energy between faces includes that of their potentials, and spectra wouldn't show it as it stands. Members can differ in their site and coverage, and their own records have the known errors."], "members": [{"member": "H2O2", "note": "1s of O, bonded to 2 Si of the surface; counted from free H2O2's O bonded to H and O", "r²SCAN": -5.03, "HSE06": -5.12, "PBEsol": -5.09}, {"member": "O3", "note": "1s of O, bonded to 2 Si of the surface; counted from free O3's O bonded to O", "r²SCAN": -6.26, "HSE06": -6.34, "PBEsol": -6.27}, {"member": "N2O", "note": "1s of O, bonded to 2 Si of the surface; counted from free N2O's O bonded to N", "r²SCAN": -6.16, "HSE06": -6.11, "PBEsol": -6.15}, {"member": "CO2", "note": "1s of O in CO2, bonded to C, and to Si of the surface; counted from free CO2's O bonded to C", "r²SCAN": -4.81, "HSE06": -4.82, "PBEsol": -4.77}], "agreement": {"margin": 0.1, "all methods": {"on_each_member's_sign": {"agree": 4, "disagree": 0}, "on_each_pair's_order": {"agree": 5, "disagree": 0, "too_close_to_tell": 1}}, "HSE06 against r²SCAN": {"on_each_member's_sign": {"agree": 4, "disagree": 0}, "on_each_pair's_order": {"agree": 5, "disagree": 0, "too_close_to_tell": 1}, "mean_difference": -0.0325, "mean_absolute_difference_as_percent_of_the_mean_size": 1.0, "mean_absolute_difference_in_changes_between_members_as_percent_of_their_mean_size": 8.9}, "PBEsol against r²SCAN": {"on_each_member's_sign": {"agree": 4, "disagree": 0}, "on_each_pair's_order": {"agree": 5, "disagree": 0, "too_close_to_tell": 1}, "mean_difference": -0.005, "mean_absolute_difference_as_percent_of_the_mean_size": 0.5, "mean_absolute_difference_in_changes_between_members_as_percent_of_their_mean_size": 5.8}}}, {"quantity": "shift from the substrate's own line, of a surface atom that the species has changed, in eV", "methods_and_checks": ["Plane-wave PAW DFT in VASP 6.6.1, as the difference of total energies with and without a core hole, corrected on a surface for the hole's periodic images. Each functional takes the same structure, which r²SCAN+rVV10 in our DFT code relaxed, mostly from a learned potential's proposal. Each element's binding energies are tied to one measured line, so the functionals' agreement on their size shows little, and it's their changes between members that test them. The runs have a frozen core, and on our test molecules r²SCAN's 2p shifts of Al, Si, P and S were on average 6 to 7% larger than all-electron PySCF's, by up to 0.6 eV, and some metals' were off by as large a share or more. A small shift whose initial- and final-state parts nearly cancel can be off by a larger one. A member with unlike atoms of an element gives the sort that its note names. Unless the quantity names an element, that atom can be of another element from one member to the next, as the one that binds comes first. Outside metals each face has its own zero, its vacuum level, so a change of binding energy between faces includes that of their potentials, and spectra wouldn't show it as it stands. Members can differ in their site and coverage, and their own records have the known errors."], "members": [{"member": "H2O2", "note": "2p3/2 of surface Si bonded to Si and Ge, and to 2 O of the species", "r²SCAN": 1.71, "HSE06": 1.68, "PBEsol": 1.54}, {"member": "O2", "note": "2p3/2 of surface Si bonded to O and 2 Ge, and to O of the species", "r²SCAN": 1.58, "HSE06": 1.58, "PBEsol": 1.4}, {"member": "O3", "note": "2p3/2 of surface Si bonded to Si and Ge, and to 2 O of the species", "r²SCAN": 1.33, "HSE06": 1.28, "PBEsol": 1.17}, {"member": "N2O", "note": "2p3/2 of surface Si bonded to O, Si and Ge, and to O of the species", "r²SCAN": 1.64, "HSE06": 1.6, "PBEsol": 1.46}, {"member": "CO2", "note": "2p3/2 of surface Si bonded to O, Si and Ge, and to O of the species", "r²SCAN": 1.79, "HSE06": 1.77, "PBEsol": 1.6}], "agreement": {"margin": 0.1, "all methods": {"on_each_member's_sign": {"agree": 5, "disagree": 0}, "on_each_pair's_order": {"agree": 6, "disagree": 0, "too_close_to_tell": 4}}, "HSE06 against r²SCAN": {"on_each_member's_sign": {"agree": 5, "disagree": 0}, "on_each_pair's_order": {"agree": 6, "disagree": 0, "too_close_to_tell": 4}, "mean_difference": -0.028, "mean_absolute_difference_as_percent_of_the_mean_size": 1.7, "mean_absolute_difference_in_changes_between_members_as_percent_of_their_mean_size": 11.4}, "PBEsol against r²SCAN": {"on_each_member's_sign": {"agree": 5, "disagree": 0}, "on_each_pair's_order": {"agree": 7, "disagree": 0, "too_close_to_tell": 3}, "mean_difference": -0.176, "mean_absolute_difference_as_percent_of_the_mean_size": 10.9, "mean_absolute_difference_in_changes_between_members_as_percent_of_their_mean_size": 6.7}}}]}